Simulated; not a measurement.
{"property": "formation energy and charge levels of a defect in a 2D semiconductor or insulator", "host": "monolayer WS₂ (2H) under 2% biaxial compression", "formula": "WS2", "defect": "an adatom of Au", "symbol": "Au_ad", "series": ["Adatoms on monolayer WS₂ under 2% biaxial compression, with what is put in changing", "Au_ad in monolayer WS₂, with the biaxial strain changing"], "method": "Plane-wave PAW DFT in our DFT code, on a free-standing monolayer that repeats only in its plane, with no symmetry and no vibrations. r²SCAN+rVV10 made 75 rough relaxations in a cell of 48 sites at one k-point, from different sites, remade bonds, random moves and net spins, and from the lowest neutral shapes among 120 relaxations in the learned potential PET-MAD and in another. r²SCAN+rVV10 relaxed the lowest few at each charge in the main cell of 108 sites at Γ, and HSE06, which has no dispersion here, relaxed the lowest few of those, and each charge's shape at the next. r²SCAN+rVV10 also tried HSE06's lowest. rev-vdW-DF2 relaxed only r²SCAN+rVV10's lowest, or failing that HSE06's. Each of these three functionals has its own lattice, which is strained and held. Forces were brought under 0.025 eV/Å. The charges from −2 to +2 were tried. The screened hybrid is a single point on HSE06's structure. It is r²SCAN with a share of exact exchange that follows the sheet's calculated screening, from 7% at short range to 100% at long range. Spin–orbit coupling is only in the values that name it, which are single points with any moment along the normal. Each listed charge's lowest state in the main cell was tested by our DFT code's search for lower electronic states. A charged cell is corrected to a lone defect by our own form of the dielectric-slab correction (after Komsa and others, Phys. Rev. X 4, 031044), with r²SCAN+rVV10's static polarisabilities and the far atoms' potentials.", "lab_check_and_known_error": "This kind missed its lab check for levels, sites and ionisation energies, and passed it for the type of doping. The levels were measured by tunnelling in Mo and W dichalcogenides on substrates, while these sheets are free, and are themselves uncertain by 0.1 to 0.35 eV. With spin–orbit shifts added, HSE06's one-electron levels missed 21 measured depths by 0.30 eV on average (14% of the gap, against a mark of 10%), mostly by being shallower, and ordered 87% of clearly different pairs rightly. Its charge transition levels missed 12 by 0.29 eV (15%), the screened hybrid's by 0.27 (14%), and both ordered only 55% rightly. HSE06 had the measured type of doping in 24 of 26 cases, and the site, shape or spin in 10 of 14, some of them measured on thicker crystals, and two hosts' ionisation energies missed by 3% on average. Before doubtful measurements were set aside those were 25 of 29, 10 of 15 and, for three hosts, 6%. No formation energy was checked against a measurement. In r²SCAN+rVV10, and mostly in Mo and W dichalcogenides, a cell about twice as large moved formation energies and levels by 0.02 eV on average (under 1% of the mean energy or gap), though a shallow carrier's can move by 0.2. In that functional VASP repeated 49 formation energies to 0.02 eV on average (0.7% of their mean size), and 99 levels to under 0.01 eV (0.3% of the gap). In 59 cases from across this kind, a search with three times the starts found an HSE06 state that was over 0.1 eV lower (4% of a typical gap) at 10 of 195 charges, by up to 0.85 eV, though at none in a Mo or W dichalcogenide.", "definitions": "A defect counts as named while its guests stay near their sites and no other atom leaves its own by most of a bond. Other defects of the same atoms, such as swaps, weren't searched in full. Charge transition levels are thermodynamic, between the lowest shapes and spins found at each charge, and include the weakly screened energy of charging a sheet in vacuum. Of the band gaps, only the screened hybrid's and G₀W₀'s have that energy too, so a level just beyond another method's edge (a negative depth) can be inside a free sheet's gap. The screened hybrid's depths can be a few tenths of an eV too large, as its gap is mostly wider than G₀W₀'s and lacks spin–orbit coupling. A substrate or a dielectric would narrow the gap, and make donors and acceptors shallower. A carrier spreads over the cell if its mean weight on the outer half of the atoms is over 60% of that on all. A charge that is only such a carrier isn't counted, and a method that doesn't hold a charge has no value for its levels. A defect that is positive at mid-gap acts as a donor, and one that is negative as an acceptor, while a neutral one may still be a deep trap. There two charges are given where a level lies within 0.1 eV, and a neutral defect's spread carrier counts as given up. The screening length is 2π times the in-plane polarisability. One-electron levels are Kohn–Sham eigenvalues above that method's valence band, aligned by the far atoms with no charge correction. They're among the ten bands on either side of the last filled one, less those that spread over the cell. Without spin or spin–orbit coupling each holds two electrons. HSE06's solid reservoirs have r²SCAN+rVV10's cells, which are scaled to its own minimum unless they hold layers, chains or molecules. In a limit that is rich in one of the host's elements, the monolayer sets the other's, and no further compound is considered. A method in which the monolayer is unstable against its elements has no such limits. Heights count from the bent sheet, and nearest atoms are in Å from the defect's middle, with z along the normal. Moments are Hirshfeld's. A small v is a vacancy.", "notes": ["At the charge +2, r²SCAN+rVV10 didn't hold a further hole at the defect.", "At the charge -2, r²SCAN+rVV10 didn't hold a further electron at the defect."], "host_values": {"lattice_constants_Å": {"HSE06": [3.096], "r²SCAN+rVV10": [3.107], "rev-vdW-DF2": [3.11]}, "bonds_in_HSE06_Å": {"W–S": [2.39]}, "band_gap_eV": {"HSE06": 2.55, "screened hybrid": 3.12, "r²SCAN+rVV10": 2.11, "rev-vdW-DF2": 1.87, "r²SCAN+rVV10 with spin–orbit coupling": 1.76}, "valence_band_from_the_vacuum_eV": {"HSE06": -6.03, "screened hybrid": -6.36, "r²SCAN+rVV10": -5.87, "rev-vdW-DF2": -5.84, "r²SCAN+rVV10 with spin–orbit coupling": -5.65}, "static_screening_length_in_r²SCAN+rVV10_Å": 36.9, "formation_energy_eV_per_formula_unit": {"HSE06": -2.7, "r²SCAN+rVV10": -2.5, "rev-vdW-DF2": -2.45}}, "formation_energy_when_neutral_eV": {"from fcc Au": {"HSE06": 2.54, "r²SCAN+rVV10": 2.86, "rev-vdW-DF2": 2.55}}, "energy_released_as_the_free_neutral_atom_joins_the_sheet_eV": {"HSE06": 0.37, "r²SCAN+rVV10": 0.96, "rev-vdW-DF2": 0.82}, "charge_with_the_Fermi_level_at_mid_gap": {"HSE06": "0", "screened hybrid": "0", "r²SCAN+rVV10": "0", "rev-vdW-DF2": "0"}, "charges_stable_within_the_gap": {"HSE06": [1, 0, -1], "screened hybrid": [1, 0, -1]}, "charge_transition_levels": [{"transition": "(+1/0)", "from_the_vacuum_eV": {"HSE06": -5.64, "screened hybrid": -5.73, "r²SCAN+rVV10": -5.71, "rev-vdW-DF2": -5.79, "r²SCAN+rVV10 with spin–orbit coupling": -5.73}, "above_the_valence_band_eV": {"HSE06": 0.4, "screened hybrid": 0.63, "r²SCAN+rVV10": 0.15, "rev-vdW-DF2": 0.05, "r²SCAN+rVV10 with spin–orbit coupling": -0.07}, "below_the_conduction_band_eV": {"HSE06": 2.16, "screened hybrid": 2.49, "r²SCAN+rVV10": 1.96, "rev-vdW-DF2": 1.82, "r²SCAN+rVV10 with spin–orbit coupling": 1.83}}, {"transition": "(0/-1)", "from_the_vacuum_eV": {"HSE06": -3.81, "screened hybrid": -3.88, "r²SCAN+rVV10": -4.0, "rev-vdW-DF2": -4.3, "r²SCAN+rVV10 with spin–orbit coupling": -3.99}, "above_the_valence_band_eV": {"HSE06": 2.23, "screened hybrid": 2.48, "r²SCAN+rVV10": 1.86, "rev-vdW-DF2": 1.54, "r²SCAN+rVV10 with spin–orbit coupling": 1.66}, "below_the_conduction_band_eV": {"HSE06": 0.33, "screened hybrid": 0.65, "r²SCAN+rVV10": 0.24, "rev-vdW-DF2": 0.33, "r²SCAN+rVV10 with spin–orbit coupling": 0.1}}], "agreement_of_the_methods": "HSE06, r²SCAN+rVV10 and rev-vdW-DF2 agree on the sign of the formation energy from the elements, and span 0.32 eV, or 11% of the largest. HSE06, screened hybrid, r²SCAN+rVV10 and rev-vdW-DF2 agree on its charge at mid-gap. From the vacuum, the 4 functionals' (+1/0) levels span 0.15 eV, or 6% of HSE06's gap. From the vacuum, the 4 functionals' (0/-1) levels span 0.49 eV, or 19% of HSE06's gap.", "states": [{"charge": 1, "method": "HSE06", "net_spin_μB": 0, "structure": "One Au lies 2.21 Å beyond the sheet's outer plane of atoms, in line with a site of S along the normal, with 1 S at 2.26 Å.", "Bader_charges_e": ["Au +0.36"], "one_electron_levels_in_the_gap_eV": {"HSE06": ["0.88: empty, 62% on Au, 24% on S, 14% on W"], "r²SCAN+rVV10 with spin–orbit coupling": ["0.32 (×2): empty"]}, "charge_correction_eV": 1.0, "nearest_atoms": ["Au 0.00 0.00 3.80", "S 0.02 -0.01 1.53", "S -1.54 2.68 1.59", "S -3.10 -0.02 1.59", "S 1.57 2.68 1.59", "S -1.54 -2.71 1.59", "S 3.13 -0.01 1.59", "S 1.57 -2.71 1.59"]}, {"charge": 0, "method": "HSE06", "net_spin_μB": 1, "structure": "One Au lies 2.40 Å beyond the sheet's outer plane of atoms, in line with a site of S along the normal, with 1 S at 2.41 Å.", "largest_moments_μB": ["Au 0.71", "S 0.09"], "Bader_charges_e": ["Au -0.07"], "one_electron_levels_in_the_gap_eV": {"HSE06": ["0.93: up, filled, 66% on Au, 21% on S, 13% on W", "2.11: down, empty, 39% on Au, 34% on S, 26% on W"], "r²SCAN+rVV10 with spin–orbit coupling": ["0.55: filled", "1.44: empty"]}, "nearest_atoms": ["Au 0.00 0.00 3.99", "S -0.01 -0.02 1.58", "S 1.55 2.67 1.59", "S -1.56 2.67 1.59", "S 3.09 -0.02 1.59", "S -3.11 -0.02 1.59", "S 1.54 -2.70 1.59", "S -1.56 -2.70 1.59"], "next_states_found": [{"higher_by_eV": {"HSE06": 0.07}, "net_spin_μB": 1, "structure": "One Au lies 2.26 Å beyond the sheet's outer plane of atoms, in a hollow, with 3 S at 2.86 and 2.88 (×2) Å."}]}, {"charge": -1, "method": "HSE06", "net_spin_μB": 0, "structure": "One Au lies 2.30 Å beyond the sheet's outer plane of atoms, in a hollow, with 3 S at 2.88 Å.", "Bader_charges_e": ["Au -0.36"], "one_electron_levels_in_the_gap_eV": {"HSE06": ["1.61: filled, 52% on Au, 27% on S, 21% on W"], "r²SCAN+rVV10 with spin–orbit coupling": ["0.03 (×4): filled", "0.07 (×2): filled", "1.10 (×2): filled"]}, "charge_correction_eV": 0.97, "nearest_atoms": ["Au 0.00 0.00 3.90", "S 1.54 0.88 1.63", "S -1.54 0.88 1.63", "S 0.00 -1.79 1.63", "S 0.00 3.57 1.60", "W 0.00 1.76 0.04", "W 1.53 -0.90 0.04", "W -1.54 -0.90 0.04", "S 3.10 -1.80 1.60", "S -3.10 -1.80 1.60"]}], "run_times": ["r²SCAN+rVV10 single point in our DFT code (48 atoms): 15 s on 4 vCPUs (AMD EPYC).", "r²SCAN+rVV10 rough relaxations of the search, up to eight in turn, in our DFT code, 18 runs (49 atoms): 38 to 4,260 s each on 4 vCPUs (AMD EPYC, Intel Xeon).", "relaxations with a learned potential, and not DFT (49 atoms): 10 s on one shared H100.", "relaxations with the learned potential PET-MAD, and not DFT (49 atoms): 113 s on 16 vCPUs (Intel Xeon).", "r²SCAN+rVV10 single point in our DFT code, 5 runs (108 to 109 atoms): 39 to 148 s each on 16 vCPUs (AMD EPYC 9755, Intel Xeon).", "r²SCAN+rVV10 relaxation in our DFT code, 8 runs (109 atoms): 55 to 2,239 s each on 16 vCPUs (AMD EPYC, Intel Xeon).", "HSE06 single point in our DFT code (108 atoms): 9 s on one H200.", "HSE06 relaxation in our DFT code, 7 runs (109 atoms): 12 to 24 s each on one H100.", "HSE06 search for a lower electronic state in our DFT code, 4 runs (109 atoms): 25 to 35 s each on one H100.", "r²SCAN+rVV10 search for a lower electronic state in our DFT code, 3 runs (109 atoms): 208 to 360 s each on 16 vCPUs (AMD EPYC 9755, Intel Xeon).", "screened hybrid single point in our DFT code (108 atoms): 482 s on 16 vCPUs (AMD EPYC).", "screened hybrid single point with a search for a lower electronic state in our DFT code, 3 runs (109 atoms): 35 to 63 s each on one H100.", "rev-vdW-DF2 single point in our DFT code (108 atoms): 51 s on 16 vCPUs (AMD EPYC 9755).", "rev-vdW-DF2 relaxation with a search for a lower electronic state in our DFT code, 3 runs (109 atoms): 84 to 250 s each on 16 vCPUs (AMD EPYC 9755, Intel Xeon).", "r²SCAN+rVV10 spin–orbit single point in our DFT code (108 atoms): 10 s on one H100.", "r²SCAN+rVV10 spin–orbit single point with a search for a lower electronic state in our DFT code, 3 runs (109 atoms): 16 to 23 s each on one H100."]}